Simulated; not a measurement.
{"formula": "NaYSn2Cl8", "space_group": "P2/m", "property": "electric field gradients and quadrupole couplings", "method": {"name": "r²SCAN+rVV10", "program": "dft", "known_error": "In our tests on 74 crystals, 83 quadrupole couplings of various elements lay typically 10% from the measured ones, and within 25% four times in five, though small ones can be far off."}, "notes": ["The gradients are for atoms at rest. Vzz is the tensor's principal value of largest size. A coupling is the size of eQVzz/h, for the isotope's tabulated quadrupole moment Q (Stone, IAEA, INDC(NDS)-0833, 2021). A site's number counts its element's sites in the structure's order.", "Spin–orbit coupling is left out, which can move the gradients at and beside Sn. In our tests it moved some heavy elements' by next to nothing, and Bi's in Bi₂Se₃ by over half.", "The remaining notes are on the crystal's structure and ground state.", "The gap of a halide in r²SCAN+rVV10 is typically 25 to 35% too narrow, by our tests."], "caution": "Some of these results are doubtful; see the notes after them.", "values": {"sites": {"Na": {"Vzz_1e21_V_per_m2": 0.4, "asymmetry": 0.89, "isotope": "23Na", "quadrupole_coupling_size_MHz": 1.0, "highest_NQR_line_MHz": 0.562}, "Y": {"Vzz_1e21_V_per_m2": 2.25, "asymmetry": 0.07}, "Sn": {"Vzz_1e21_V_per_m2": -3.9, "asymmetry": 0.5}, "Cl1": {"Vzz_1e21_V_per_m2": -8.45, "asymmetry": 0.07, "Vzz_axis": "at 88° to its shortest bond (to Sn)", "isotope": "35Cl", "quadrupole_coupling_size_MHz": 16.7, "highest_NQR_line_MHz": 8.35}, "Cl2": {"Vzz_1e21_V_per_m2": -5.89, "asymmetry": 0.71, "Vzz_axis": "at 78° to its shortest bond (to Y)", "isotope": "35Cl", "quadrupole_coupling_size_MHz": 11.6, "highest_NQR_line_MHz": 6.29}, "Cl3": {"Vzz_1e21_V_per_m2": 6.39, "asymmetry": 0.78, "Vzz_axis": "at 31° to its shortest bond (to Y)", "isotope": "35Cl", "quadrupole_coupling_size_MHz": 12.6, "highest_NQR_line_MHz": 6.93}}}, "structure": {"cell": {"a": 6.317, "b": 8.195, "c": 6.629, "beta": 91.07}, "sites": [["Na", "1a", 0, 0, 0], ["Y", "1b", 0, 0.5, 0], ["Sn", "2l", 0.5, 0.2451, 0.5], ["Cl", "2m", 0.2627, 0, 0.6515], ["Cl", "2n", 0.2212, 0.5, 0.6692], ["Cl", "4o", 0.2402, 0.2599, 0.1446]], "relaxed_in": "r²SCAN+rVV10", "starting_structure": "a calculated one from the Alexandria database"}, "ground_state": {"method": "r²SCAN+rVV10", "program": "dft", "energy_above_hull_meV_per_atom": 47, "magnetic_order": "none"}, "notes_on_the_results": {"notes": ["By Löwdin's projections, Cl1's p orbital along the axis of Vzz holds 1.94 electrons, and the two across it 1.77 each on average; Cl2's p orbital along the axis of Vzz holds 1.90 electrons, and the two across it 1.78 each on average; Cl3's p orbital along the axis of Vzz holds 1.75 electrons, and the two across it 1.89 each on average. These counts move charge from anions to cations, so they compare only between sites with like neighbours, and to about 0.03 electron. In our tests an imbalance of under 0.2 electron followed the gradient poorly.", "Where the asymmetry is near 1, Vzz's sign and axis say little."]}, "run_times": {"this_property": ["r²SCAN+rVV10 single point with electric field gradients (12 atoms, 108 k-points): 14 s on 16 vCPUs (Intel Xeon).", "r²SCAN+rVV10 single point (12 atoms, 108 k-points): 18 s on 16 vCPUs (Intel Xeon).", "Together these used 8.5 vCPU-minutes."]}}